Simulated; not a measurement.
{"formula": "InSb", "space_group": "F-43m", "property": "the elastic constants, and the bulk, shear and Young's moduli", "method": {"name": "small strains, starting from the crystal as relaxed in r²SCAN+rVV10", "program": "our DFT code", "run_in": "r²SCAN+rVV10", "as_run": ["Our DFT code strained the relaxed crystal, in r²SCAN+rVV10."], "in_general": "The cell is strained slightly along each independent direction, its atoms are relaxed, and the elastic constants are read from the stresses, in the ground state's own method and magnetic order. The moduli are Hill's means for a dense polycrystal at 0 K. They say how a perfect crystal gives at first, and nothing of when it yields or breaks. Our DFT code, VASP or ABINIT gives the forces and stresses, and our own scripts fit the constants to them. Outside our DFT code they also relax the atoms, and they correct VASP's stress for its cutoff."}, "notes": ["Our DFT code strained the relaxed crystal, in r²SCAN+rVV10."], "structure": {"cell": {"a": 6.522}, "sites": [["In", "4a", 0, 0, 0], ["Sb", "4c", 0.25, 0.25, 0.25]], "relaxed_in": "r²SCAN+rVV10", "starting_structure": "a measured one from the Crystallography Open Database"}, "values": {"bulk_modulus_in_GPa": 46, "shear_modulus_in_GPa": 22, "Young's_modulus_in_GPa": 58}, "notes_on_the_results": {"notes": ["Elastic constants in GPa (atoms relaxed under strains of about 1%): C₁₁ = 65.4, C₁₂ = 35.9, C₄₄ = 29.7.", "A polycrystal, by Hill's mean: bulk modulus 45.7 GPa, shear modulus 22.5 GPa, Young's modulus 57.9 GPa, Poisson's ratio 0.29."]}, "run_times": {"this_calculation": ["Our DFT code, r²SCAN+rVV10 relaxation in a fixed cell for the elastic constants, 2 runs (2 atoms, 18×18×18 k-mesh, 3 steps): 55 to 80 s each on 16 vCPUs (Intel Xeon)."]}}